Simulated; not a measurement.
{"formula": "La2Rh3CuAs4", "space_group": "P-4m2", "property": "orbital make-up of the electronic states", "method": {"name": "r²SCAN, with Löwdin's projections of the states", "program": "our DFT code", "known_error": "In our tests on 61 crystals, our DFT code and VASP agreed within 0.05 eV on a centre and 1 point on a share nine times in ten, but another choice of orbitals often changes a share by 10 to 60% of itself, and typically moves a centre by 0.1 eV, or by 0.3 for an early metal's d and 0.7 for a metal's p."}, "notes": ["Our DFT code projects the states on free atoms' orbitals, made orthogonal by Löwdin's method, and our own script averages over energy, so counts and shares are approximate.", "A shell's centre is the mean energy of the middle 80% of its filled states, over all its element's atoms, and its marks are the means around their 10% and 90% points. Its count includes its share of the bonds, so a formally empty shell has one too.", "Energies are from the Fermi level, and states are counted down to −12 eV, or −17 for La 5d, As 4s and As 4p. A shell may have gaps between its marks, so its centre is a mean and needn't be a level. Weight in a distant band can pull a mark far out, and the centre too.", "Densities of states are of both spins, and are converged to about 5%, except beside narrow peaks and in dips. Those at the Fermi level are averaged over about 0.1 eV, so beside a steep edge they take in its tail.", "The rest of the states lies in shells that aren't named, such as most elements' outer s, or in no orbital, as between the atoms. Most metals' empty p shells aren't projected on, so their neighbours' counts and shares take in part of that weight.", "The d shell of La is wide enough to take in part of the neighbours' states, so its weight in the filled states and at the Fermi level can be too high.", "The f shell of La is empty in the free atom, so its count is mixed in from other states, and its weight in the filled states and at the Fermi level depends much on the projection."], "structure": {"cell": {"a": 4.367, "c": 9.778}, "sites": [["La", "2g", 0, 0.5, 0.2514], ["Rh", "1a", 0, 0, 0], ["Rh", "2g", 0, 0.5, 0.6147], ["Cu", "1b", 0.5, 0.5, 0], ["As", "1c", 0.5, 0.5, 0.5], ["As", "1d", 0, 0, 0.5], ["As", "2g", 0, 0.5, 0.8686]], "relaxed_in": "r²SCAN", "starting_structure": "a calculated one from the Alexandria database"}, "values": {"filled_shells": {"La 5d": {"electrons_per_atom": 2.2, "centre_eV": -2.78, "lower_mark_eV": null, "upper_mark_eV": -0.5}, "La 4f": {"electrons_per_atom": 0.2, "centre_eV": -1.84, "lower_mark_eV": -5.2, "upper_mark_eV": -0.3}, "Rh 4d": {"electrons_per_atom": 8.3, "centre_eV": -2.81, "lower_mark_eV": -5.2, "upper_mark_eV": -0.9}, "Cu 3d": {"electrons_per_atom": 9.7, "centre_eV": -3.22, "lower_mark_eV": -4.4, "upper_mark_eV": -2.2}, "As 4s": {"electrons_per_atom": 1.5, "centre_eV": -11.75, "lower_mark_eV": -12.7, "upper_mark_eV": -7.1}, "As 4p": {"electrons_per_atom": 3.5, "centre_eV": -4.03, "lower_mark_eV": -6.0, "upper_mark_eV": -0.9}}, "states_at_the_fermi_level_per_eV_per_atom": 0.42, "mean_states_per_eV_per_atom_in_ranges_from_the_fermi_level": {"−1.5 to 0 eV": 0.67, "−0.3 to 0 eV": 0.47, "0 to 0.3 eV": 0.44, "0 to 1.5 eV": 0.35}, "shares_at_the_fermi_level_percent": {"Rh 4d": 37, "As 4p": 28, "La 5d": 18, "La 4f": 4, "As 4s": 4, "Cu 3d": 3, "the rest": 6}, "states_at_the_fermi_level_per_eV_per_atom_of_its_element": {"La 5d": 0.39, "La 4f": 0.089, "Rh 4d": 0.52, "Cu 3d": 0.12, "As 4s": 0.04, "As 4p": 0.29}}, "ground_state": {"method": "r²SCAN", "program": "our DFT code", "energy_above_hull_meV_per_atom": 26, "magnetic_order": "none"}, "notes_on_the_results": {"notes": ["Part of La 5d lies far down, among the s bands, which pull its lower mark down to −8.9 eV, so that isn't given as a value.", "Within 1.5 eV of the Fermi level the density of states, per eV and atom and averaged over about 0.1 eV, is highest (0.85) at −0.95 eV. Within 1.5 eV of the Fermi level it is lowest (0.24) at +0.95 eV."]}, "run_times": {"this_property": ["Our DFT code, r²SCAN single point with density of states (10 atoms, 256 k-points, 1,575-point k-mesh for the density of states): 31 s on 16 vCPUs (AMD EPYC)."]}}